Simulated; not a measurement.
{"formula": "Th3Ni5", "space_group": "P-62m", "property": "electric field gradients and quadrupole couplings", "method": {"name": "r²SCAN", "program": "our DFT code", "known_error": "In our tests on 74 crystals, 83 quadrupole couplings of various elements lay typically 10% from the measured ones, and within 25% four times in five, though small ones can be far off."}, "notes": ["The gradients are for atoms at rest. Vzz is the tensor's principal value of largest size. A coupling is the size of eQVzz/h, for the isotope's tabulated quadrupole moment Q (Stone, IAEA, INDC(NDS)-0833, 2021). A site's number counts its element's sites in the structure's order.", "Spin–orbit coupling is left out, which can move the gradients at and beside Th. In our tests it moved some heavy elements' by next to nothing, and Bi's in Bi₂Se₃ by over half.", "We haven't compared a gradient at Th with measurement, so the known error doesn't cover it."], "caution": "Some of these results are doubtful; see the notes after them.", "structure": {"cell": {"a": 6.658, "c": 3.819}, "sites": [["Th", "3f", 0.3512, 0, 0], ["Ni", "2d", "1/3", "2/3", 0.5], ["Ni", "3g", 0.7721, 0, 0.5]], "relaxed_in": "r²SCAN", "starting_structure": "a guess, made by putting other elements into another crystal's structure, and relaxing or resizing it with learned potentials"}, "values": {"sites": {"Th": {"Vzz_1e21_V_per_m2": 10.6, "asymmetry": 0.27, "isotope": "229Th", "quadrupole_coupling_size_MHz": 799, "highest_NQR_line_MHz": 236}, "Ni1": {"Vzz_1e21_V_per_m2": 7.65, "asymmetry": 0.0, "Vzz_axis": "along c", "isotope": "61Ni", "quadrupole_coupling_size_MHz": 30.0, "highest_NQR_line_MHz": 15.0}, "Ni2": {"Vzz_1e21_V_per_m2": -9.89, "asymmetry": 0.57, "Vzz_axis": "at right angles to c", "isotope": "61Ni", "quadrupole_coupling_size_MHz": 38.7, "highest_NQR_line_MHz": 20.4}}}, "ground_state": {"method": "r²SCAN", "program": "our DFT code", "energy_above_hull_meV_per_atom": 1, "magnetic_order": "none"}, "notes_on_the_results": {"notes": ["By Löwdin's projections, Ni1's d orbitals hold 8.83 electrons, and dxy + dx²−y² − (dxz + dyz)/2 − dz² is +0.06, with z along the axis of Vzz; Ni2's d orbitals hold 8.85 electrons, and dxy + dx²−y² − (dxz + dyz)/2 − dz² is −0.05, with z along the axis of Vzz. These counts move charge from anions to cations, so they compare only between sites with like neighbours, and to about 0.03 electron. A positive imbalance makes Vzz more positive, but uneven p orbitals, which aren't counted, often outweigh it.", "The gradient at Ni1 and Ni2 is less sure than the known error says. In our repeats of gradients over 0.3 × 10²¹ V/m² that passed our other checks, our DFT code's and VASP's sizes differed by over a quarter at 17 of 48 sites of Ni and 12 of 44 of Ir, against 4% of all others.", "At Th, a coarser mesh of k-points may change the gradient by up to a quarter, or by 0.04 × 10²¹ V/m² where it is small."]}, "run_times": {"this_property": ["Our DFT code, r²SCAN single point with electric field gradients (8 atoms, 3,087 k-points): 31 s on 16 vCPUs (Intel Xeon).", "Our DFT code, r²SCAN single point with electric field gradients (8 atoms, 1,700 k-points): 51 s on 4 vCPUs (Intel Xeon).", "Our DFT code, r²SCAN single point (8 atoms, 832 k-points): 58 s on 4 vCPUs (Intel Xeon).", "Together these used 16 vCPU-minutes."]}}